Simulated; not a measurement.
{"formula": "SmOF", "space_group": "R-3m", "property": "point defect", "of": {"defect": "interstitial H"}, "method": {"name": "DD-RSH-CAM supercell at one k-point, with the atoms held where r²SCAN left them after a search in PBEsol, and corrected for its size", "program": "VASP 6.6.1, with our DFT code for the band gap and the permittivities, and pydefect 0.10.1 for the correction", "known_error": "Hydrogen's levels were 0.13 eV from measured ones on average in eight semiconductors, though in wide gaps it came out deep where a shallow state is also seen."}, "notes": ["Charges from +1 to −1 were calculated, in a supercell of 66 atoms whose images lie 10.3 Å apart. There, at one mean-value k-point, away from Γ, VASP relaxed eleven defect structures with PBEsol, and then, with r²SCAN, the best at each charge that the defect held. A relaxation stops, often at its first step in the second functional, once it is predicted to gain under 4 meV more in the first or 8 meV in the second, and that gain is counted. One that runs out of steps may have up to 50 meV left. The size correction (after Kumagai and Oba) uses a static permittivity of 11.7 to 12.7 by axis.", "Only its likeliest places were calculated, so a lower one may have been missed. Only the nearest neighbours are listed, so longer bonds may be left out.", "In our tests on nine oxides of Zn, Cd or main-group metals, DD-RSH-CAM's gap was always wider than the measured one, by 0.7 eV on average. So this gap may be too wide, and levels may lie nearer one edge or both than is given.", "The remaining notes are on the crystal's structure and ground state.", "Sm is calculated as trivalent, with its 4f electrons held in the core, so their moment and levels are left out. Its PAW file is pslibrary's, regenerated with an added f projector that was set by agreement with VASP.", "Sm's empty 4f level may really lie below the conduction band, and narrow the gap.", "The gap in r²SCAN is usually too narrow, unless a real 4f level lies inside it."], "structure": {"cell": {"a": 3.898, "c": 19.401}, "sites": [["Sm", "6c", 0, 0, 0.2419], ["O", "6c", 0, 0, 0.1215], ["F", "6c", 0, 0, 0.3697]], "relaxed_in": "r²SCAN", "starting_structure": "a calculated one from the Materials Project"}, "values": {"host_band_gap_eV": 8.0, "stable_charges": [1, -1], "transition_levels": [{"charges": "+1/-1", "above_valence_band_eV": 5.01, "below_conduction_band_eV": 2.98}]}, "ground_state": {"method": "r²SCAN", "program": "our DFT code", "energy_above_hull_meV_per_atom": 0, "magnetic_order_without_4f_moments": "none"}, "notes_on_the_results": {"notes": ["VASP then ran DD-RSH-CAM on three of the defect's structures and on the perfect cell, with the atoms held. Those are the states that were stable in r²SCAN or might become so, and the hybrid hasn't tested any other charge. The valence-band top is the perfect cell's highest level, moved by r²SCAN's step from its k-point to the true top, and the gap of 8.0 eV is DD-RSH-CAM's by our DFT code. The 4f electrons of Sm are held in the core, so any band edge, level or trapping that they would bring is left out. DD-RSH-CAM's share of exact exchange falls from 100% at short range to 30% at long range, which is the inverse of the crystal's electronic permittivity, and is half way between at 0.3 Å.", "As the Fermi level rises through the gap, the defect's charge goes from +1 to −1. (+1/−1) lies 5.01 eV above the valence-band top and 2.98 eV below the conduction-band bottom. It takes more than one electron at once (negative U), and there the charge 0 lies 1.46 eV higher.", "Counting from the valence-band top, the study from r²SCAN's energies, in HSE06's gap of 6.2 eV, has (+1/−1) at 3.62 eV. That puts (+1/−1) 2.62 eV below HSE06's conduction-band bottom.", "At a charge of +1, it has 1 O at 0.98 Å. At a charge of −1, it has 6 O at 2.52 Å, 2 F at 2.58 Å and 6 Sm at 2.59 Å."]}, "run_times": {"this_property": ["Our DFT code, r²SCAN DFPT permittivity and Born charges with their ground state (6 atoms, 108 k-points): 32 s on 4 vCPUs (AMD EPYC).", "Our DFT code, RPA@r²SCAN dielectric matrix at one q-point with its ground state (6 atoms, 4 k-points, 764 empty bands, 150 eV screening cutoff): 8 s on 4 vCPUs (Intel Xeon).", "Our DFT code, DD-RSH-CAM single point (6 atoms, 64 k-points): 12 s on 16 vCPUs (Intel Xeon).", "Our DFT code, DD-RSH-CAM's screened stand-in single point with band energies (6 atoms, 64 k-points, bands at 2 k-points): 35 s on 16 vCPUs (Intel Xeon).", "Our DFT code, r²SCAN single point (6 atoms, 108 k-points): 3 s on 4 vCPUs (Intel Xeon 6975P-C).", "Our DFT code, HSE06 single point with band energies (6 atoms, 64 k-points, bands at 2 k-points): 18 s on 16 vCPUs (Intel Xeon).", "Our DFT code, r²SCAN single point with band energies (6 atoms, 256 k-points, bands at 4 k-points): 9 s on 4 vCPUs (Intel Xeon Platinum 8259CL).", "Our DFT code, r²SCAN DFPT Γ-point phonons, permittivity and Born charges with their ground state (6 atoms, 108 k-points): 70 s on 4 vCPUs (AMD EPYC).", "pydefect, finite-size charge corrections, 13 runs: 2 to 3 s each on 4 vCPUs (AMD EPYC), summing to 31 s.", "Its runs, timed or not, include those on the perfect crystal, and the semilocal search for the defect's structures."]}}